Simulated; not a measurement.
{"material": "amorphous Al₀.₅Mg₀.₅O₀.₉₁N₀.₂₃ on monolayer WS₂", "family": "amorphous insulators on monolayer channels", "design": {"channel": "WS2", "host": "Mg", "guest": "Al", "share": 0.5, "nitrogen": 0.2}, "what": "one periodic stack of amorphous Al₀.₅Mg₀.₅O₀.₉₁N₀.₂₃ and monolayer WS₂, with two interfaces", "formula": "Al34Mg34W12H8N16O65S24", "method": "A stack is periodic, with one perfect trigonal prismatic sheet of 12 formula units between the two faces of a film of the insulator. The film was melted and quenched alone by the learned potential PET-MAD, with every mass set to 25 u, and four hydrogens on each face, which extra anions balance (two H₂O in an oxide). Restraints kept it within 21 Å, the anions apart, and each hydrogen on an anion near its face. That potential, with D3's dispersion, laid the sheet on the film and set the stack's height. Then r²SCAN+rVV10 relaxed its atoms for up to about eight steps at Γ, and r²SCAN at one other k-point lined up the sheet and the film's middle by the potentials at their atoms. The insulator's edges are medians over 6 cells of the glass alone, which PET-MAD quenched and r²SCAN relaxed. They are from PBE0 with 1/ε∞ of exact exchange, in one snapshot of PET-MAD's zero-point and 300 K vibrations. The sheet is cut from the 2H crystal, as r²SCAN+rVV10 relaxes that. Its edges are the free sheet's in HSE06, each moved as spin–orbit coupling moves r²SCAN's. The code is our DFT code, but for the crystal, the spin–orbit shifts and the glass's ε∞, which are VASP's.", "check_against_measurements": {"summary": "This method failed its check, against 20 barriers for holes by photoemission on MoS₂ and WS₂ of one or more layers. A change of insulator was 1.31 eV off (root mean square), where 0.5 was allowed and predicting no change gives 1.28. The values were 1.0 eV off, and the worst, one each of TiO₂ and ZnO, 2.5 eV. Three changes of channel on silica were 0.95 eV off, against 0.57. Six conduction edges by internal photoemission were from 0.4 eV too low to 1.4 eV too high. These figures are from before hydrogen was tethered to the anions in the melt. The channel's gap, which the barrier for electrons subtracts, is unchecked, as are the density, the permittivity and the bonds.", "properties": {}}, "caveats": ["The barriers rest on the dipoles of the film's faces, which the potential and the assumed amount of hydrogen set, and the standard errors leave that out. The potential feels no long-range field, and nothing keeps a film unpolarised. So a stack's barriers are for the film's middle, between faces whose own can differ by 2 eV. An insulator that is grown on a sheet may meet it quite differently, and its screening of the sheet's gap isn't included.", "A stack has a gap if r²SCAN gives it over 0.3 eV at its one k-point. The others are averaged in, and the mean is unsound if they are the majority.", "By our own rule, a cell is partly crystallised if its cations' strongest Bragg peak is over half a perfect crystal's. Glassy ones have 0.15 to 0.4 of it, and some lie between.", "The hybrid's gaps of these glasses can miss those of real films by about 2 eV either way. Silica's is 9.9 eV against a measured 8.9 (Afanas'ev and Stesmans, 2000).", "The quick quench leaves defects in some films, such as molecules of water, or silicon with under four anions."], "against_photoemission": "This very pair wasn't compared. In the check's Al₂O₃ on monolayer WS₂, the barrier for holes is 0.32 eV above one group's measured value. Nitrogen moves the valence edge, and this design may miss by another amount.", "this_stack": {"electron_barrier_ev": 2.219, "hole_barrier_ev": 0.714, "r2scan_gap_at_one_k_point_ev": 0.377}, "mean_of_all_stacks": {"electron_barrier_ev": 2.259, "hole_barrier_ev": 0.674, "percent_with_a_gap": 93.75}, "partly_crystallised": false, "strongest_bragg_peak_of_the_cations": 0.152, "closest_pair_across_without_hydrogen": {"atoms": "S–O", "angstrom": 3.04}, "hydrogens_on_no_anion": 0, "oxygens_with_two_or_more_hydrogens": 0, "quench_ps": 15.0, "structure_from_learned_potential": {"lattice_angstrom": [[10.97, 0.0, 0.0], [-5.485, 9.5, 0.0], [0.0, 0.0, 26.779]], "sites_fractional": [["W", 0.1669, 0.6619, 0.0474], ["S", 0.8337, 0.3283, 0.9885], ["S", 0.8341, 0.3293, 0.1048], ["W", 0.3339, 0.9957, 0.0469], ["S", 0.0018, 0.661, 0.9881], ["S", 0.9995, 0.664, 0.1044], ["W", 0.1677, 0.1622, 0.0456], ["S", 0.8346, 0.8297, 0.9847], ["S", 0.8338, 0.8289, 0.1009], ["W", 0.3354, 0.4948, 0.0464], ["S", 0.0024, 0.1654, 0.9869], ["S", 0.9994, 0.16, 0.1037], ["W", 0.5014, 0.829, 0.0459], ["S", 0.169, 0.496, 0.9898], ["S", 0.168, 0.4951, 0.1052], ["W", 0.5006, 0.3293, 0.0466], ["S", 0.1705, 0.997, 0.987], ["S", 0.1652, 0.9948, 0.104], ["W", 0.6673, 0.6613, 0.0437], ["S", 0.3352, 0.3293, 0.9877], ["S", 0.3335, 0.3281, 0.1048], ["W", 0.8338, 0.9964, 0.0441], ["S", 0.4986, 0.6615, 0.9869], ["S", 0.5041, 0.6629, 0.1028], ["W", 0.6671, 0.1617, 0.0466], ["S", 0.3315, 0.8261, 0.9895], ["S", 0.3351, 0.829, 0.1052], ["W", 0.8339, 0.4956, 0.0462], ["S", 0.5012, 0.1635, 0.9891], ["S", 0.501, 0.1626, 0.1051], ["W", 0.0019, 0.8298, 0.0443], ["S", 0.6673, 0.4926, 0.9871], ["S", 0.6681, 0.498, 0.1039], ["W", 0.0004, 0.3282, 0.0467], ["S", 0.6653, 0.9963, 0.987], ["S", 0.669, 0.9949, 0.1039], ["O", 0.5891, 0.2069, 0.7505], ["Mg", 0.818, 0.2461, 0.2933], ["Mg", 0.9095, 0.1877, 0.8409], ["O", 0.3868, 0.0668, 0.2986], ["Al", 0.7582, 0.3398, 0.4871], ["Al", 0.898, 0.0768, 0.6113], ["O", 0.5986, 0.6867, 0.4765], ["O", 0.8028, 0.9747, 0.8377], ["O", 0.7477, 0.9728, 0.4907], ["Mg", 0.3019, 0.5295, 0.5626], ["Al", 0.2232, 0.9659, 0.3239], ["Mg", 0.2107, 0.1877, 0.5851], ["Mg", 0.8422, 0.4256, 0.8572], ["O", 0.5499, 0.7326, 0.7788], ["Al", 0.2345, 0.2846, 0.8113], ["Al", 0.0839, 0.3173, 0.3096], ["N", 0.8646, 0.2306, 0.7666], ["O", 0.8311, 0.8398, 0.2176], ["Al", 0.1512, 0.512, 0.8474], ["O", 0.8733, 0.7337, 0.4808], ["Al", 0.5513, 0.1761, 0.3209], ["O", 0.9785, 0.3799, 0.3388], ["Mg", 0.6684, 0.1184, 0.5877], ["Al", 0.4986, 0.7255, 0.4321], ["O", 0.4661, 0.661, 0.2185], ["O", 0.1279, 0.14, 0.7643], ["Al", 0.4657, 0.5904, 0.3324], ["Mg", 0.9444, 0.1115, 0.7357], ["O", 0.7424, 0.6403, 0.7541], ["Mg", 0.0408, 0.5927, 0.3359], ["N", 0.3309, 0.6668, 0.8492], ["O", 0.252, 0.6205, 0.5093], ["N", 0.9994, 0.0278, 0.5703], ["O", 0.3253, 0.196, 0.8327], ["Mg", 0.9272, 0.6225, 0.5456], ["N", 0.5416, 0.9786, 0.7971], ["O", 0.1814, 0.7986, 0.3437], ["Mg", 0.6986, 0.3088, 0.6911], ["O", 0.2582, 0.3464, 0.5391], ["O", 0.224, 0.0548, 0.383], ["O", 0.0655, 0.8001, 0.5688], ["Al", 0.1044, 0.5147, 0.473], ["Al", 0.4748, 0.0209, 0.7397], ["Mg", 0.7878, 0.8524, 0.446], ["O", 0.8563, 0.5895, 0.3524], ["O", 0.7719, 0.2235, 0.4423], ["N", 0.4517, 0.0023, 0.8891], ["Mg", 0.2497, 0.9301, 0.5969], ["Mg", 0.3221, 0.822, 0.5068], ["N", 0.6878, 0.4517, 0.4568], ["Mg", 0.6374, 0.0194, 0.4423], ["O", 0.4449, 0.1497, 0.4636], ["Al", 0.7275, 0.6004, 0.8206], ["Al", 0.4676, 0.1246, 0.5324], ["Al", 0.0584, 0.0409, 0.3661], ["Al", 0.4707, 0.4178, 0.6717], ["N", 0.2826, 0.4421, 0.3074], ["Mg", 0.2617, 0.3828, 0.3878], ["O", 0.4287, 0.8387, 0.4446], ["O", 0.0738, 0.2106, 0.3652], ["O", 0.1588, 0.9847, 0.6545], ["Mg", 0.9756, 0.8704, 0.6174], ["O", 0.0231, 0.4976, 0.8937], ["Al", 0.6919, 0.5961, 0.4942], ["Mg", 0.9476, 0.2856, 0.404], ["O", 0.4233, 0.3039, 0.7209], ["Mg", 0.8929, 0.6056, 0.4264], ["O", 0.4037, 0.5809, 0.3944], ["O", 0.6842, 0.4273, 0.8239], ["Al", 0.2592, 0.0619, 0.447], ["Mg", 0.4919, 0.3286, 0.7899], ["O", 0.479, 0.7523, 0.3106], ["Al", 0.6363, 0.7218, 0.6298], ["O", 0.4846, 0.6881, 0.5873], ["Mg", 0.0689, 0.567, 0.6575], ["Al", 0.1376, 0.354, 0.659], ["N", 0.3843, 0.4536, 0.7955], ["Mg", 0.0532, 0.9144, 0.5151], ["O", 0.8813, 0.4885, 0.7079], ["Al", 0.6909, 0.1785, 0.7969], ["O", 0.2257, 0.8615, 0.8233], ["Mg", 0.9311, 0.1062, 0.5158], ["Mg", 0.2371, 0.7903, 0.4107], ["Mg", 0.8202, 0.7605, 0.3374], ["Mg", 0.0454, 0.7137, 0.8041], ["N", 0.6227, 0.5867, 0.3136], ["Al", 0.859, 0.6427, 0.7073], ["O", 0.1238, 0.5895, 0.2662], ["Al", 0.52, 0.3194, 0.43], ["Al", 0.6554, 0.728, 0.7289], ["O", 0.5557, 0.3037, 0.3666], ["Al", 0.1826, 0.8684, 0.6944], ["Mg", 0.6079, 0.8545, 0.5438], ["Al", 0.6837, 0.4611, 0.3284], ["O", 0.0718, 0.9826, 0.3044], ["Mg", 0.4212, 0.818, 0.627], ["O", 0.3588, 0.3242, 0.4358], ["O", 0.6433, 0.8677, 0.3974], ["Al", 0.98, 0.4152, 0.748], ["O", 0.6478, 0.0806, 0.3299], ["O", 0.7238, 0.165, 0.6572], ["O", 0.8808, 0.4783, 0.6047], ["O", 0.6296, 0.6557, 0.8586], ["O", 0.1158, 0.4487, 0.6053], ["O", 0.8109, 0.7212, 0.6557], ["O", 0.603, 0.3876, 0.6442], ["O", 0.7543, 0.2238, 0.8587], ["Al", 0.6801, 0.9942, 0.6789], ["O", 0.1146, 0.3296, 0.843], ["N", 0.648, 0.2666, 0.5457], ["O", 0.2854, 0.3271, 0.645], ["O", 0.8968, 0.7215, 0.8432], ["Mg", 0.2213, 0.0248, 0.7984], ["O", 0.8793, 0.2009, 0.5691], ["O", 0.9634, 0.1999, 0.2669], ["O", 0.0323, 0.7595, 0.7293], ["O", 0.1208, 0.3618, 0.4503], ["O", 0.6934, 0.3281, 0.2903], ["O", 0.4964, 0.9299, 0.6885], ["O", 0.1274, 0.1014, 0.4728], ["Al", 0.3777, 0.8527, 0.8375], ["O", 0.3138, 0.1034, 0.5584], ["Mg", 0.9323, 0.0057, 0.2611], ["O", 0.9169, 0.8962, 0.3922], ["O", 0.0249, 0.5232, 0.8034], ["O", 0.2239, 0.7734, 0.6496], ["Al", 0.6308, 0.9087, 0.3332], ["Mg", 0.2414, 0.1545, 0.7021], ["Al", 0.6703, 0.9177, 0.7897], ["Al", 0.9532, 0.3871, 0.571], ["Mg", 0.6498, 0.7303, 0.253], ["N", 0.525, 0.6085, 0.682], ["Al", 0.6939, 0.4166, 0.5887], ["Al", 0.4626, 0.6148, 0.8309], ["N", 0.7108, 0.9221, 0.6178], ["N", 0.4617, 0.9543, 0.5592], ["O", 0.7635, 0.8953, 0.3021], ["O", 0.004, 0.1733, 0.6632], ["Al", 0.2243, 0.2895, 0.4796], ["Mg", 0.3483, 0.5482, 0.7362], ["N", 0.9441, 0.4586, 0.5092], ["O", 0.7138, 0.5689, 0.5576], ["O", 0.2038, 0.89, 0.4688], ["Mg", 0.3199, 0.6434, 0.2634], ["N", 0.1409, 0.4686, 0.7088], ["O", 0.0763, 0.5941, 0.4192], ["O", 0.3052, 0.9995, 0.7341], ["Mg", 0.8099, 0.8264, 0.8734], ["N", 0.7523, 0.9271, 0.7269], ["H", 0.0776, 0.5989, 0.2373], ["H", 0.3151, 0.3915, 0.2832], ["H", 0.8526, 0.8241, 0.1843], ["H", 0.4571, 0.636, 0.1838], ["H", 0.4192, 0.9729, 0.9247], ["H", 0.5596, 0.0628, 0.8888], ["H", 0.4164, 0.0695, 0.8791], ["H", 0.0412, 0.4913, 0.9283]]}, "structure_after_r2scan": {"lattice_angstrom": [[10.97, 0.0, 0.0], [-5.485, 9.5, 0.0], [0.0, 0.0, 26.779]], "sites_fractional": [["W", 0.1877, 0.6616, 0.046], ["S", 0.8526, 0.3268, 0.9881], ["S", 0.8555, 0.3298, 0.1047], ["W", 0.3551, 0.9956, 0.046], ["S", 0.0221, 0.6619, 0.9867], ["S", 0.0214, 0.6641, 0.104], ["W", 0.1885, 0.1626, 0.045], ["S", 0.8555, 0.8303, 0.9846], ["S", 0.8553, 0.8288, 0.1011], ["W", 0.3555, 0.4953, 0.0452], ["S", 0.0223, 0.1641, 0.9862], ["S", 0.0207, 0.1607, 0.1037], ["W", 0.5219, 0.8289, 0.0452], ["S", 0.1898, 0.4961, 0.9875], ["S", 0.1893, 0.4956, 0.1045], ["W", 0.5221, 0.3304, 0.0459], ["S", 0.1908, 0.9972, 0.9861], ["S", 0.1872, 0.9953, 0.1037], ["W", 0.6884, 0.6617, 0.0434], ["S", 0.3559, 0.3292, 0.9865], ["S", 0.3542, 0.3287, 0.1041], ["W", 0.8545, 0.9965, 0.0442], ["S", 0.5202, 0.6622, 0.9857], ["S", 0.5243, 0.6623, 0.1024], ["W", 0.6879, 0.1617, 0.0466], ["S", 0.3534, 0.8264, 0.9877], ["S", 0.3555, 0.8285, 0.1045], ["W", 0.8551, 0.4962, 0.0456], ["S", 0.5235, 0.1649, 0.9886], ["S", 0.5211, 0.1628, 0.1049], ["W", 0.0231, 0.8298, 0.044], ["S", 0.6885, 0.4938, 0.986], ["S", 0.6891, 0.4984, 0.1038], ["W", 0.022, 0.3291, 0.0459], ["S", 0.6866, 0.9967, 0.9864], ["S", 0.689, 0.9942, 0.1042], ["O", 0.581, 0.2072, 0.7526], ["Mg", 0.8156, 0.2474, 0.2922], ["Mg", 0.9046, 0.1889, 0.8413], ["O", 0.384, 0.0676, 0.2978], ["Al", 0.7545, 0.3389, 0.4873], ["Al", 0.8932, 0.0752, 0.6114], ["O", 0.5951, 0.6825, 0.4743], ["O", 0.7989, 0.9767, 0.8385], ["O", 0.7411, 0.97, 0.4914], ["Mg", 0.2986, 0.5287, 0.5626], ["Al", 0.2212, 0.9654, 0.3239], ["Mg", 0.2051, 0.1868, 0.5847], ["Mg", 0.8431, 0.4298, 0.8559], ["O", 0.5466, 0.7357, 0.7813], ["Al", 0.2295, 0.2849, 0.8131], ["Al", 0.0795, 0.3136, 0.3092], ["N", 0.8575, 0.2326, 0.7687], ["O", 0.8266, 0.8371, 0.2179], ["Al", 0.1498, 0.5127, 0.8488], ["O", 0.87, 0.7331, 0.4803], ["Al", 0.5489, 0.177, 0.3202], ["O", 0.9762, 0.3789, 0.338], ["Mg", 0.663, 0.1197, 0.5894], ["Al", 0.495, 0.7249, 0.4317], ["O", 0.4606, 0.6629, 0.2172], ["O", 0.1231, 0.1423, 0.7653], ["Al", 0.4619, 0.5899, 0.3319], ["Mg", 0.9388, 0.1147, 0.7363], ["O", 0.7366, 0.6414, 0.7545], ["Mg", 0.0369, 0.592, 0.3357], ["N", 0.3286, 0.67, 0.8528], ["O", 0.249, 0.6191, 0.5088], ["N", 0.9931, 0.026, 0.5696], ["O", 0.3197, 0.1944, 0.8337], ["Mg", 0.9242, 0.6224, 0.5452], ["N", 0.536, 0.981, 0.7994], ["O", 0.1799, 0.7977, 0.3435], ["Mg", 0.6906, 0.31, 0.6928], ["O", 0.2531, 0.3452, 0.5387], ["O", 0.2208, 0.0526, 0.3829], ["O", 0.0631, 0.8001, 0.5685], ["Al", 0.101, 0.5127, 0.473], ["Al", 0.469, 0.0211, 0.7412], ["Mg", 0.783, 0.8505, 0.4462], ["O", 0.8526, 0.589, 0.3517], ["O", 0.7682, 0.2215, 0.4426], ["N", 0.4339, 0.01, 0.8882], ["Mg", 0.2478, 0.9308, 0.5966], ["Mg", 0.3172, 0.8203, 0.5071], ["N", 0.6862, 0.4505, 0.4561], ["Mg", 0.6324, 0.0179, 0.4428], ["O", 0.4416, 0.1484, 0.4633], ["Al", 0.7208, 0.5972, 0.8205], ["Al", 0.4637, 0.1244, 0.5325], ["Al", 0.0553, 0.0389, 0.3665], ["Al", 0.4656, 0.4203, 0.6717], ["N", 0.2777, 0.4431, 0.3063], ["Mg", 0.2579, 0.3835, 0.3878], ["O", 0.4252, 0.8378, 0.445], ["O", 0.071, 0.2088, 0.3645], ["O", 0.156, 0.9868, 0.654], ["Mg", 0.9725, 0.8696, 0.6169], ["O", 0.0202, 0.4946, 0.8959], ["Al", 0.6888, 0.5943, 0.4934], ["Mg", 0.9435, 0.2873, 0.4039], ["O", 0.4178, 0.3066, 0.721], ["Mg", 0.8893, 0.6044, 0.4261], ["O", 0.3976, 0.5826, 0.3931], ["O", 0.6792, 0.4249, 0.8238], ["Al", 0.2561, 0.0588, 0.447], ["Mg", 0.4867, 0.3266, 0.7897], ["O", 0.4774, 0.7525, 0.3092], ["Al", 0.6326, 0.7238, 0.6311], ["O", 0.4817, 0.6874, 0.5877], ["Mg", 0.0626, 0.5663, 0.6574], ["Al", 0.1316, 0.3542, 0.6589], ["N", 0.377, 0.4553, 0.7972], ["Mg", 0.048, 0.9139, 0.5147], ["O", 0.8747, 0.49, 0.7097], ["Al", 0.6841, 0.1816, 0.7994], ["O", 0.2194, 0.8607, 0.8226], ["Mg", 0.9237, 0.1069, 0.516], ["Mg", 0.2337, 0.7875, 0.4108], ["Mg", 0.8158, 0.7596, 0.3369], ["Mg", 0.0406, 0.7134, 0.8023], ["N", 0.6184, 0.586, 0.3125], ["Al", 0.8522, 0.6443, 0.7071], ["O", 0.1185, 0.5922, 0.2652], ["Al", 0.5173, 0.3186, 0.4297], ["Al", 0.6484, 0.7298, 0.7306], ["O", 0.5531, 0.3034, 0.366], ["Al", 0.1781, 0.8703, 0.6942], ["Mg", 0.6023, 0.8583, 0.5456], ["Al", 0.6799, 0.4608, 0.3277], ["O", 0.0685, 0.9807, 0.3044], ["Mg", 0.4169, 0.8172, 0.6284], ["O", 0.3577, 0.3266, 0.4353], ["O", 0.6388, 0.8678, 0.3969], ["Al", 0.9742, 0.4158, 0.7488], ["O", 0.6451, 0.081, 0.3287], ["O", 0.7138, 0.1659, 0.659], ["O", 0.8771, 0.4782, 0.6054], ["O", 0.6263, 0.6542, 0.8597], ["O", 0.1116, 0.4488, 0.6054], ["O", 0.8053, 0.7215, 0.655], ["O", 0.5984, 0.3905, 0.6446], ["O", 0.7505, 0.2269, 0.8613], ["Al", 0.675, 0.9963, 0.6801], ["O", 0.1109, 0.3289, 0.8464], ["N", 0.6437, 0.2667, 0.5461], ["O", 0.2803, 0.3289, 0.6451], ["O", 0.8919, 0.7154, 0.8431], ["Mg", 0.2141, 0.0246, 0.7978], ["O", 0.873, 0.2002, 0.5703], ["O", 0.9601, 0.1989, 0.2656], ["O", 0.0263, 0.7623, 0.7287], ["O", 0.1176, 0.3607, 0.4496], ["O", 0.6904, 0.3286, 0.2892], ["O", 0.4908, 0.9289, 0.6904], ["O", 0.1262, 0.1008, 0.472], ["Al", 0.3718, 0.8544, 0.8386], ["O", 0.3095, 0.104, 0.5579], ["Mg", 0.9289, 0.0049, 0.2615], ["O", 0.9115, 0.8947, 0.3919], ["O", 0.0242, 0.5251, 0.8046], ["O", 0.2188, 0.7733, 0.6502], ["Al", 0.6274, 0.9093, 0.3329], ["Mg", 0.2359, 0.1567, 0.7019], ["Al", 0.6654, 0.9212, 0.7907], ["Al", 0.9485, 0.3865, 0.5714], ["Mg", 0.6428, 0.7317, 0.2534], ["N", 0.5193, 0.6109, 0.6833], ["Al", 0.6903, 0.4173, 0.5891], ["Al", 0.4588, 0.6167, 0.8326], ["N", 0.7046, 0.9237, 0.619], ["N", 0.4566, 0.9539, 0.5598], ["O", 0.7599, 0.8961, 0.3018], ["O", 0.9981, 0.1734, 0.6634], ["Al", 0.2219, 0.2887, 0.479], ["Mg", 0.342, 0.5454, 0.7362], ["N", 0.9407, 0.4567, 0.5093], ["O", 0.712, 0.5682, 0.5568], ["O", 0.1996, 0.8871, 0.4686], ["Mg", 0.3141, 0.6412, 0.2637], ["N", 0.1338, 0.4667, 0.7095], ["O", 0.072, 0.5906, 0.4186], ["O", 0.2999, 0.0009, 0.7342], ["Mg", 0.8087, 0.8261, 0.8703], ["N", 0.747, 0.9288, 0.7281], ["H", 0.0821, 0.6254, 0.2392], ["H", 0.3101, 0.3922, 0.2822], ["H", 0.8548, 0.814, 0.1872], ["H", 0.4488, 0.6254, 0.1841], ["H", 0.391, 0.9843, 0.9228], ["H", 0.5416, 0.0693, 0.8913], ["H", 0.4021, 0.0767, 0.8737], ["H", 0.0191, 0.4454, 0.9256]]}, "definitions": "The barrier for holes is the channel's valence edge less the insulator's, and that for electrons is the insulator's conduction edge less the channel's. By our own rule, the glass's valence edge passes over one filled level for every 20 anions, which in oxides usually puts it 0.2 to 0.7 eV under the highest, and with nitrogen can put it further. Its conduction edge passes over up to as many empty levels that are spread over fewer than ten atoms.", "run_times": ["r²SCAN and HSE06 on the channel in our DFT code, 2 runs (3 to 12 atoms): 22 to 28 s each on 16 vCPUs (AMD EPYC, Intel Xeon).", "melt, quench and vibrations of the glass with PET-MAD, 6 runs (128 atoms): 2,380 to 2,779 s each on 4 vCPUs (AMD EPYC).", "r²SCAN relaxation of the glass in our DFT code, 6 runs (128 atoms): 133 to 356 s each on 16 vCPUs (AMD EPYC).", "levels of the glass in our DFT code, once with HSE06 and twice with dielectric-dependent PBE0, 6 runs (128 atoms): 205 to 365 s each on 16 vCPUs (AMD EPYC, Intel Xeon).", "melt and quench of the film with PET-MAD, 16 runs (157 atoms): 1,321 to 4,149 s each on 4 vCPUs (AMD EPYC, Intel Xeon).", "relaxation of the sheet on the film with PET-MAD and D3, 16 runs (193 atoms): 454 to 934 s each on 4 vCPUs (AMD EPYC, Intel Xeon).", "r²SCAN+rVV10 relaxation of the stack in our DFT code, 16 runs (193 atoms): 60 to 250 s each on 16 vCPUs (AMD EPYC, Intel Xeon)."]}